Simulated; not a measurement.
{"formula": "Ni2TiTe3", "space_group": "P2_1/m", "property": "band gap", "method": {"name": "HSE06, without phonons or spin–orbit coupling", "program": "dft", "known_error": "In our tests HSE06 left no gap in two magnets that are measured to have one of about 1 eV or more."}, "notes": ["The calculation keeps the crystal's symmetry, so it could miss a gap that needs orbitals or charges to order, or atoms to pair."], "caution": "The crystal's structure or ground state is in some doubt; see the notes after the results.", "structure": {"cell": {"a": 7.36, "b": 3.788, "c": 10.15, "beta": 106.9}, "sites": [["Ni", "2e", 0.0433, 0.25, 0.4335], ["Ni", "2e", 0.5931, 0.25, 0.0853], ["Ti", "2e", 0.1963, 0.25, 0.6995], ["Te", "2e", 0.5705, 0.25, 0.8336], ["Te", "2e", 0.7253, 0.25, 0.4951], ["Te", "2e", 0.9546, 0.25, 0.1699]], "relaxed_in": "r²SCAN+rVV10", "starting_structure": "a calculated one from the Alexandria database"}, "values": {"band_gap_eV": 0.0, "sizes_of_the_largest_moments_within_atomic_spheres_μB": {"Ni": 0.88}}, "ground_state": {"method": "r²SCAN+rVV10", "program": "dft", "energy_above_hull_meV_per_atom": 3, "band_gap_eV": 0.0, "band_gap_with_spin_orbit_eV": 0.0, "magnetic_order": "antiferromagnetic", "kind_of_order_is_decided_in_this_method": false}, "notes_on_the_results": {"notes": ["The remaining notes are on the crystal's structure and ground state.", "The magnetic order is undecided, since the lowest states are too close to rank with confidence. DFT often gives a metal weak moments that the real one lacks, so this one's may not be real."]}, "run_times": {"this_property": ["HSE06 single point with band energies (24 atoms, 30 k-points, bands at 13 k-points, spin-polarised): 3.3 min on 32 vCPUs (AMD EPYC).", "PBEsol+U single point, 4 runs (24 atoms, 6 k-points, spin-polarised): 16 to 32 s each on 4 vCPUs (AMD EPYC), summing to 99 s.", "PBEsol+U search for the lowest filling of the orbitals (24 atoms, 6 k-points, spin-polarised, light settings): 23 min on 4 vCPUs (AMD EPYC).", "HSE06 single point with band energies, with its SCF unconverged, 2 runs (24 atoms, 30 k-points, bands at 13 k-points, spin-polarised): 5.5 to 12 min each on 32 vCPUs (AMD EPYC).", "Together these used 13 vCPU-hours."]}}